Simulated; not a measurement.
{"film": "amorphous In–Ga–Zn oxide (In:Ga:Zn = 5:1:3)", "defect": "one H in an oxygen vacancy", "method": "Plane-wave PAW DFT in VASP 6.6.1, with the potentials In_d, Ga_d_GW, Zn, O and H, at 450 eV, in a periodic amorphous cell of about 72 metal atoms, made self-consistent at the one k-point (¼, ¼, ¼). Each run begins with a rough one in PBEsol, which in a charged cell gives a BRMIX warning, as it starts from neutral atoms. Every run is a single point at a structure that r²SCAN relaxed in our DFT code, in a cell that a learned potential had quenched. A defect's structure is a minimum from a search about one site. It needn't be the lowest there, nor its charge the stable one. The cell has one defect for about 100 O, and a uniform background cancels any charge. Its O are matched to the perfect film's by the least movement, which also names any vacant site, and a distance from the defect is from the nearest of that site and its H. r²SCAN and LAK are meta-GGAs, and HSE06 is a screened hybrid. A quadrupole coupling, as NMR sees it, is C_Q = eQV_zz/h, where V_zz is the largest principal value in size of the electric field gradient at the nucleus, with the atoms at rest and no spin. η is that tensor's asymmetry, from 0 to 1, and near 1 the sign of C_Q means little. Q is 2.85783 for ²H, −25.58 for ¹⁷O, 772 for ¹¹⁵In, 107 for ⁷¹Ga and 122 for ⁶⁷Zn, in mb (Pyykkö, Mol. Phys. 116, 1328, 2018), the last good to 8%. The cores are frozen, so their polarisation is left out. The atoms described are any H, any hydroxyl's O, the nearest metal to any H on metal and, where electrons are trapped, the nearby metal or pair of metals whose spheres gain most s electrons in r²SCAN. Beside an H, those must also match the metals that hold the electrons in our DFT code. If that leaves no O or no metal, the most changed one is added, which is that within 4 Å whose 1s level the defect moves most, up or down. In, Ga and Zn count as bonded to O within 2.65, 2.35 and 2.5 Å, and to H within 2.45, 2.2 and 2.25, and H to O within 1.3.", "film's_making": "The film is modelled by 6 cubic, periodic and stoichiometric cells of 168 atoms, with no surface and no hydrogen of their own. A learned potential cooled each from a melt, at 10 K/ps from 1,900 to 700 K, at no pressure. 2 more of this film's cells were dropped for beginning to crystallise. r²SCAN relaxed the cells to zero pressure, though a cube keeps a shear stress of about 1 GPa, and aged them: it put a vacancy (neutral, and +2) or a proton at each O, or a hydride beside each metal atom, relaxed, undid that and relaxed again, and kept any form that was over 0.04 eV lower with no O–O or metal–metal bond. A wider search can still find lower ones. A sputtered or ALD film isn't made so, and its structure may differ.", "known_errors": "Against PySCF's r²SCAN with all electrons in 11 small molecules, the gradients at In, Ga and Zn were on average 10 to 12% too small with the usual potentials, and 2 to 4% with semicore ones, which free the next s and p shells. With either they were about 4% too small at O, and 3% too large at H. In four cells of amorphous InGaZnO₄, semicore potentials raised In's by 10%, Ga's by 9% and Zn's by 4%. No value here is corrected for that. In five defects' cells with the usual potentials, a cutoff of 600 eV or four k-points moved an element's in r²SCAN by under 1% on average. No larger cell was tried, and no second code has repeated a film.", "lab_check": "Against seven measured couplings of Zn, Ga and O in crystalline oxides and hydroxides, r²SCAN's median miss was 20%, which misses our bar of 15%, LAK's 20% and HSE06's 18%. r²SCAN's were 20 to 26% too small at three Ga, 43% at the one Zn, and up to 17% too large at three O. With semicore potentials, which we tried afterwards, its median miss was 18%. We found none at In or H, or in a film.", "series": "Quadrupole couplings: single H atoms in oxygen vacancies in amorphous In–Ga–Zn oxide (In:Ga:Zn = 5:1:3)", "cell": {"name": "cell 4, site 110", "atoms_with_no_defect": "In40 Ga8 Zn24 O96", "side_Å": 13.02, "film's_density_g/cm³": 6.31}, "charge": "+1", "hydrogen_is": "H on metal", "metals_about_the_vacant_site_in_the_perfect_film": "In3Zn", "atoms_within_4_Å_of_the_defect_or_described_below,_by_their_numbers_in_this_cell,_xyz_in_Å": "the vacant site: 0.53 0.13 -0.10; H 167: 0.00 0.00 0.00; In 8: -0.27 0.63 -1.72; In 37: -0.63 -1.10 1.75; O 88: 2.80 -0.36 0.47; In 3: 2.06 -1.61 -1.00; Zn 48: 0.76 2.14 1.55; O 93: 1.34 -0.38 -2.61; O 157: 0.57 0.57 2.67; O 89: -2.06 -1.99 0.49; O 166: -2.01 1.67 -1.58; O 108: 2.12 2.69 0.44; O 150: 1.07 -2.28 1.88; O 116: -1.30 -1.16 -2.64; O 159: 0.52 -2.99 -0.89; O 79: 0.48 2.74 -1.91; O 109: -2.37 0.11 2.16; O 135: -1.12 2.77 1.27; In 14: 2.23 -0.69 2.60; In 28: -1.54 -2.85 -1.34; In 15: -1.26 3.53 -0.75; In 36: 2.65 2.96 -1.60; Ga 41: -3.52 -1.14 1.25", "about_this_form": ["The film doesn't go back once this defect is undone, so its changes include a lasting rearrangement."], "nuclei": [{"nucleus": "²H of atom 167", "is": "an H on metal", "neighbours_(and_how_many_O_each_metal_has)": "In at 1.85 Å (4 O), In at 2.17 Å (5 O); nearest O at 2.79 and 2.86 Å", "C_Q_MHz": {"r²SCAN": 0.054, "LAK": 0.057, "HSE06": 0.056}, "η": {"r²SCAN": 0.02, "LAK": 0.03, "HSE06": 0.02}}, {"nucleus": "¹⁷O of atom 108", "is": "the most changed O within 4 Å", "neighbours_(and_how_many_O_each_metal_has)": "Zn at 1.84 Å (4 O), In at 2.07 Å (5 O), In at 2.12 Å (5 O)", "from_the_defect_Å": 3.06, "in_the_perfect_film": "Zn at 1.89 Å (4 O), Zn at 2.11 Å (4 O), In at 2.12 Å (5 O), In at 2.29 Å (6 O)", "moved_from_there_Å": 0.27, "in_the_perfect_film_in_r²SCAN": {"C_Q_MHz": 1.85, "η": 0.39}, "C_Q_MHz": {"r²SCAN": 5.13, "LAK": 4.75, "HSE06": 5.35}, "η": {"r²SCAN": 0.28, "LAK": 0.3, "HSE06": 0.27}}, {"nucleus": "¹¹⁵In of atom 8", "is": "the nearest metal to an H on metal", "neighbours": "O at 2.03, 2.10, 2.25 and 2.26 Å; H at 1.85 Å; nearest metal Zn at 3.10 Å", "from_the_defect_Å": 1.85, "in_the_perfect_film": "O at 2.03, 2.10, 2.12, 2.24 and 2.25 Å; nearest metal Zn at 3.11 Å", "moved_from_there_Å": 0.27, "in_the_perfect_film_in_r²SCAN": {"C_Q_MHz": -304, "η": 0.3}, "C_Q_MHz": {"r²SCAN": -271, "LAK": -269, "HSE06": -289}, "η": {"r²SCAN": 0.49, "LAK": 0.5, "HSE06": 0.46}}], "other_atoms_within_4_Å": {"columns": "the atom (and its neighbours), its distance from the defect in Å, C_Q in MHz in the perfect film in r²SCAN, the same here in r²SCAN, LAK and HSE06, and η here in r²SCAN", "rows": ["In 37 (5 O and 1 H, was 5 O) 2.17 160 248 247 266 0.99", "O 88 (In3, was In4) 2.39 4.06 4.43 4.17 4.60 0.79", "In 3 (5 O, was 6 O) 2.49 222 227 225 239 0.63", "Zn 48 (4 O) 2.61 -26.5 30.8 31.4 31.3 0.94", "O 93 (In3Zn) 2.69 -2.95 2.91 2.72 3.10 0.87", "O 157 (In2Zn2) 2.79 2.30 -1.75 1.65 1.85 0.99", "O 89 (In2Ga) 2.90 4.46 4.64 4.20 4.95 0.39", "O 166 (In3) 3.05 4.63 4.68 4.22 5.00 0.65", "O 150 (In2Ga) 3.14 3.16 5.08 4.76 5.28 0.79", "O 116 (In2Zn2) 3.16 -2.37 -1.84 -1.74 -1.98 0.60", "O 159 (In3, was In3Ga) 3.17 -1.79 3.36 3.14 3.56 0.55", "O 79 (In3Zn) 3.17 2.46 3.40 3.23 3.57 0.11", "O 109 (In2GaZn) 3.21 1.55 -1.34 -1.34 1.35 0.86", "O 135 (In3Zn) 3.25 -2.36 -1.99 -1.90 -2.01 0.91", "In 14 (5 O) 3.29 -293 -273 -271 -289 0.30", "In 28 (5 O) 3.51 -172 -193 -192 -204 0.17", "In 15 (6 O) 3.82 65 105 105 110 0.51", "In 36 (5 O, was 6 O) 3.84 -351 -207 -206 -220 0.28", "Ga 41 (5 O) 3.91 -14.5 -15.4 -15.4 -15.9 0.51"]}, "run_times": ["r²SCAN ground state, with core levels and field gradients, in VASP, 2 runs (168 atoms): 568 to 646 s each on 16 vCPUs (AMD EPYC, Intel Xeon).", "LAK ground state, with core levels and field gradients, in VASP (168 atoms): 691 s on 16 vCPUs (Intel Xeon).", "HSE06 ground state, with core levels and field gradients, in VASP (168 atoms): 2,755 s on 16 vCPUs (Intel Xeon)."]}